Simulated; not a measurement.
{"formula": "SrFe3Cl12", "space_group": "R3c", "property": "Bader charges", "method": {"name": "r²SCAN+U+rVV10 (U = 2.5 eV on Fe), with Bader's analysis of the density", "program": "our DFT code", "known_error": "In our tests on over 100 crystals, our DFT code's and VASP's mean charges of an element differed by 0.01 e in the median, and by about 0.3 e at most, in perchlorates, where our DFT code's match a calculation with all the electrons."}, "notes": ["Sites are numbered by element in the order of the structure's list, and are given only where an element's atoms differ by 0.05 e or more.", "A Bader charge is not an oxidation state: in a salt it's usually smaller, and in an alloy it also counts how the atoms share the space.", "Our own script averages the atoms' charges, and gives any maximum of the density on a bond between two like atoms of a non-metal or metalloid to those atoms.", "Electrons between the atoms, as in an electride, count as an atom's unless the density has a maximum there.", "The remaining notes are on the crystal's structure and ground state.", "r²SCAN+U+rVV10 can choose the wrong magnetic order, or give one to a crystal that really has none."], "caution": "The crystal's structure or ground state is in some doubt; see the notes after the results.", "values": {"mean_charges_e": {"Sr": 1.64, "Fe": 1.6, "Cl": -0.54}, "charges_of_unlike_sites_e": {"Cl1": -0.56, "Cl2": -0.45, "Cl3": -0.58, "Cl4": -0.55}, "mean_basin_volumes_Å3": {"Sr": 17.9, "Fe": 11.1, "Cl": 32.4}}, "structure": {"cell": {"a": 10.383, "c": 32.782}, "sites": [["Sr", "6a", 0, 0, 0], ["Fe", "18b", 0.0163, 0.3703, 0.2786], ["Cl", "18b", 0.0166, 0.4861, 0.3349], ["Cl", "18b", 0.0804, 0.5502, 0.9524], ["Cl", "18b", 0.0928, 0.5358, 0.2287], ["Cl", "18b", 0.1031, 0.5561, 0.5999]], "relaxed_in": "r²SCAN+U+rVV10 (U = 2.5 eV on Fe)", "starting_structure": "a calculated one from the Alexandria database"}, "ground_state": {"method": "r²SCAN+U+rVV10", "program": "our DFT code", "energy_above_hull_meV_per_atom": 121, "magnetic_order": "ferromagnetic", "kind_of_order_is_decided_in_this_method": false}, "notes_on_the_results": {"notes": ["The basins leave out 14% of the cell, where the density is under 0.001 electrons per bohr³.", "The remaining notes are on the crystal's structure and ground state.", "The magnetic order is undecided, since the lowest states are too close to rank with confidence.", "The ground state's Fermi level lies about 0.1 eV below a gap of about 2.4 eV, with 2 holes between them for every 32 atoms.", "The crystal comes out as a metal with its U, which suits insulators: a U favours moments, and an order of charges or orbitals that would open a gap can be missed."]}, "run_times": {"this_property": ["Our DFT code, r²SCAN+U+rVV10 single point with Bader charges (32 atoms, 100 k-points, spin-polarised): 1.7 min on 16 vCPUs (AMD EPYC)."]}}